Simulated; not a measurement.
{"fragment": "CH3O", "formula": "CH3O", "face": "Mo₃Si(110)", "about": "Part of a network of reactions for the thermal atomic layer deposition of Mo3Si on itself. The slab was cut from the crystal at rev-vdW-DF2's lattice (a = 4.891 Å), and is 6.7 Å thick, with its lowest 44% of atoms held and Si outermost. In rev-vdW-DF2 it had the lowest surface energy of 15 endings of 5 low-index faces that aren't polar, each in its smallest cell, at chemical potentials midway between those of the film's equilibria with its two neighbouring solids. In rev-vdW-DF2's tests of this slab with Cl, CO and an adatom, a finer k-mesh than the energies' moved an energy of adsorption by up to 0.008 eV (0.5%), a wider cell (where the site was the same) by 0.005 eV (0.3%), and more held layers by 0.05 eV (3.1%), where the percentages are of those energies' mean size.", "method": "Plane-wave PAW DFT. rev-vdW-DF2 made the structures and vibrations, from starts that learned potentials proposed, and r²SCAN+rVV10, optB88-vdW and RPBE are single points on those structures. optB88-vdW is close kin to rev-vdW-DF2, so their agreement shows little, and RPBE has no dispersion, so it binds large fragments too weakly. A star marks what is adsorbed. Each fragment is alone in its cell on a clean face, where a film that grows is crowded and rough. Energies are electronic, with no zero-point energy unless they say so. The slab is Mo48Si24, with its lowest 32 atoms held, in a cell of 1.35 nm² by 22.5 Å, with a dipole correction. Its k-mesh is 2×2 shifted for structures and 3×3 shifted for energies, which are extrapolated from a Gaussian smearing of 0.2 eV. Each energy had a search for lower electronic states. rev-vdW-DF2's also tested for a magnet, and the other methods have spin only where it found one. Free molecules and solids were relaxed in rev-vdW-DF2 too, in cells and meshes of their own, and each method has one cutoff for them and the slab. Atoms count as bonded within 1.22 times the sum of their covalent radii plus 0.1 Å, and hollows of different stacking aren't told apart. Wavenumbers are with the slab held still, so by the reduced mass the stretch of a bond to one of its atoms is too low, by up to about half where that atom is much the lighter.", "search": "The learned potential PET-MAD relaxed 40 starts, which were made by docking it at random sites. It then tried 16 changes to the lowest. Another learned potential relaxed 96 more starts. DFT relaxed 5 of the proposed structures.", "known_errors": ["Against 9 binding energies of H, O and small molecules on Ru, Rh and Ir, derived from measurements, the mean absolute error was 0.33 eV (29% of the mean size) in rev-vdW-DF2, 0.49 (43%) in r²SCAN+rVV10, 0.33 (29%) in optB88-vdW and 0.29 (25%) in RPBE. In rev-vdW-DF2, all of them were too strong. RPBE's error is mostly that of NH₃ and two alkanes, which it binds too weakly or not at all. In rev-vdW-DF2, 7 differences between them of over 0.2 eV (0.61 on average) were 25% off, and 100% had the right sign. So rev-vdW-DF2 missed our pass mark (0.2 eV and 25%, with differences under 50% off and 85% right in sign). Trends between faces are barely tested. No measured case had a halogen, a precursor or a large ligand, or was on Mo or a compound.", "A random 75 early fragments were searched again, about three times as hard and from another seed. In rev-vdW-DF2 that found a state over 0.1 eV lower (3% of a mean formation energy) in 6 of them, by at most 0.8 eV. The larger ones among them had had about 50 to 65 starts on PET-MAD, where later ones have 112."], "first_starts_that_became_something_else_on_PET-MAD": {"HCHO* + H*": 1}, "formation_energy_eV": {"reaction": "CH4(g) + H2O(g) → CH3O* + 1.5 H2(g)", "rev-vdW-DF2": 0.21, "r²SCAN+rVV10": 0.29, "optB88-vdW": 0.1, "RPBE": 0.79, "range": "0.69 eV, 199% of their mean size (0.19 eV without RPBE)", "signs": "agree"}, "in_rev-vdW-DF2": {"bonded": "O to 1 Si", "bonds_to_the_slab_Å": {"O5–Si(s)": [1.68]}, "own_bonds_Å": {"C1–H2": 1.1, "C1–H3": 1.1, "C1–H4": 1.1, "C1–O5": 1.42}, "bader_charge_e": -0.8, "bader_charges_e": {"C1": 0.5, "H2": 0.0, "H3": 0.0, "H4": 0.03, "O5": -1.33}, "work_function_eV": {"clean": 4.7, "with_it": 4.63}, "largest_move_of_a_slab_atom_Å": 0.16, "poses_and_their_eV_above_it_on_the_structures_mesh": [["O to 1 Si", 0.0], ["O to 1 Mo and 1 Si", 0.04], ["O to 1 Si", 0.08]], "structure_Å": "C1 0.00 0.00 2.48; H2 -0.43 0.99 2.24; H3 1.07 0.01 2.21; H4 -0.10 -0.18 3.56; O5 -0.70 -1.04 1.81; Si(s) -0.84 -1.25 0.15"}, "run_times": ["a search for a fragment's poses with the learned potential PET-MAD (77 atoms): 205 s on 16 vCPUs (AMD EPYC).", "relaxations with a learned potential, and not DFT (77 atoms): 13 s on one shared H100.", "rev-vdW-DF2 relaxation of a slab, 6 runs (72 to 77 atoms): 31 to 218 s each on 16 vCPUs (AMD EPYC, Intel Xeon).", "rev-vdW-DF2 single point on a slab, with a search for lower electronic states, 4 runs (72 to 77 atoms): 19 to 475 s each on 16 vCPUs (AMD EPYC).", "r²SCAN+rVV10 single point on a slab, with a search for lower electronic states, 2 runs (72 to 77 atoms): 95 to 169 s each on 16 vCPUs (AMD EPYC).", "optB88-vdW single point on a slab, with a search for lower electronic states, 2 runs (72 to 77 atoms): 30 to 80 s each on 16 vCPUs (AMD EPYC).", "RPBE single point on a slab, with a search for lower electronic states, 2 runs (72 to 77 atoms): 39 to 72 s each on 16 vCPUs (AMD EPYC).", "rev-vdW-DF2 force constants of an adsorbate by finite differences in the DFT code (77 atoms): 579 s on 16 vCPUs (AMD EPYC)."]}